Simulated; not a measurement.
{"formula": "SrCa3Au", "space_group": "P2_1/m", "property": "plasma frequency and Fermi velocity", "method": {"name": "r²SCAN", "program": "The DFT code and BoltzTraP2 26.3.1", "known_error": "In our tests on 28 metals, its plasma frequencies missed the measured ones by 13% in the median and were mostly too high, most of all in the magnets Fe and FeSn, at 1.7 and 2.6 times the measured."}, "notes": ["BoltzTraP2 interpolated the bands from 3000 irreducible k-points. The sums over the Fermi surface are at 300 K, without spin–orbit coupling. The plasma frequency is Drude's, unscreened. All electrons are taken to have one mean free path λ, which isn't calculated. Correlations that make electrons heavier are left out."], "caution": "The crystal's structure or ground state is in some doubt; see the notes after the results.", "structure": {"cell": {"a": 6.023, "b": 8.337, "c": 7.85, "beta": 99.39}, "sites": [["Sr", "2e", 0.0274, 0.25, 0.082], ["Ca", "2e", 0.9211, 0.25, 0.5605], ["Ca", "4f", 0.4624, 0.0209, 0.7457], ["Au", "2e", 0.386, 0.25, 0.4506]], "relaxed_in": "r²SCAN", "starting_structure": "a calculated one from the Alexandria database"}, "values": {"plasma_frequency_eV": 2.68, "rms_fermi_velocity_1e5_m_per_s": 3.76, "resistivity_times_mean_free_path_1e-16_ohm_m2": 27.3, "lowest_plasma_frequency_eV": 2.35, "highest_plasma_frequency_eV": 2.89, "resistivity_times_mean_free_path_along_best_axis_1e-16_ohm_m2": 23.8, "resistivity_times_mean_free_path_along_worst_axis_1e-16_ohm_m2": 33.5}, "ground_state": {"method": "r²SCAN", "program": "dft", "energy_above_hull_meV_per_atom": 50, "magnetic_order": "none"}, "notes_on_the_results": {"notes": ["The plasma frequency is 2.89 eV along b, 2.78 at 5° from [10−1] and 2.35 at 20° from [101], with a root mean square of 2.68. On their own k-mesh, these sums have 0.76 states per eV and atom at the Fermi level.", "The resistivity times λ is 23.8 × 10⁻¹⁶ Ω m² along b, 26.2 at 4° from [10−1] and 33.5 at 11° from [101], with a harmonic mean of 27.3.", "The remaining notes are on the crystal's structure and ground state.", "Another structure of this formula, one from Alexandria in space group Cm, lies 17 meV per atom below the crystal."]}, "run_times": {"this_property": ["r²SCAN single point with band energies, 10 runs (10 atoms, 120 k-points): from 8 s (bands at 63 k-points) to 1.8 min (bands at 1,500 k-points) on 16 vCPUs, summing to 7.8 min.", "BoltzTraP2, band interpolation and Boltzmann transport, 5 runs (10 atoms): from 2 s (8 bands, 168 irreducible k-points) to 47 s (8 bands, 3,000 irreducible k-points) on 4 vCPUs (AMD EPYC), summing to 60 s.", "Together these used 2.2 vCPU-hours."]}}